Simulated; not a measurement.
{"material": "amorphous SiO₂/largely crystalline HfO₂ with an oxide layer of 50% Ga and 50% Li", "family": "dipole layers between amorphous silica and largely crystalline hafnia", "design": {"dopant": "Li", "codopant": "Ga", "share": 50}, "added_cations_1e14_per_cm2": {"Ga": 3.63, "Li": 3.63}, "method": "Learned potentials made this structure. NEP89 quenched the two films, and PET-MAD relaxed them, and then, with every mass set to 25 u, melted the middle of the stack at 5000 K, held it at 3200 K for 4.5 ps, cooled it to 1400 K in 9 ps and then to 100 K, and relaxed it. r²SCAN at 500 eV (PAW, Γ point, dipole correction) then relaxed it for up to 12 steps, towards 0.12 eV/Å. Atoms tagged 0 stayed where the potentials put them, and those tagged 2 moved as one body. The undoped stacks' and crystalline oxides' values were calculated beforehand in the DFT code, with the same PAW files. A threshold shift is the vacuum step of a blank, which is the same stack with a layer of HfO₂, less this stack's.", "check_against_measurements": "This method missed its check: for six elements, differences between mean shifts were 0.32 V off, where 0.25 was allowed and predicting no change gives 0.44. That supports a large change's direction, and not its size. The other quantities are unchecked. No measured shift was compared for Ga. No measured shift was compared for Li.", "limits": "There is no silicon channel, gate metal or fixed charge, and the layer was put at the interface by hand. The potentials have no explicit long-range electrostatics. PET-MAD's energies favour large dipoles more than r²SCAN's do, so it probably exaggerates differences between layers. The slab's free faces can set its gap. The melt's height is fixed by an assumed volume for each oxide, which the added thickness mostly repeats.", "note": "This is one small glass. Its step scatters from glass to glass by 0.6 to 1.2 V, depending on the layer, so only the mean of many is a prediction. A state's shares are as the DFT code divides it among the atoms, and another division would give other shares.", "zero_of_the_shifts": "The blank only adds HfO₂ to HfO₂, which should shift nothing, yet its vacuum step lies 0.26 ± 0.05 V from that of the stack with no layer, for an unknown cause. So the zero of these shifts is unsure by about that much, and those from the blank were mostly more negative than the measured ones.", "threshold_shift_of_all_cells_V": {"mean": -0.603, "standard_error": 0.082, "cells": 127, "mean_from_the_stack_with_no_layer": -0.336}, "r2SCAN": {"vacuum_step_hafnia_less_silica_eV": -1.632, "slab_gap_eV": 3.961, "highest_filled_state_shares": {"Si": 0.0, "O": 0.94, "Hf": 0.04, "Ga": 0.01, "Li": 0.0}, "lowest_empty_state_shares": {"Si": 0.03, "O": 0.54, "Hf": 0.06, "Ga": 0.35, "Li": 0.02}, "threshold_shift_V": -0.22, "largest_force_left_eV_per_angstrom": 0.075, "dopants": {"Ga": {"effective_coordination_number": 3.49, "oxygen_bond_angstrom": 1.804, "share_of_its_oxygens_on_Si": 0.45, "share_of_its_oxygens_on_Hf": 0.45}, "Li": {"effective_coordination_number": 3.32, "oxygen_bond_angstrom": 1.983, "share_of_its_oxygens_on_Si": 0.29, "share_of_its_oxygens_on_Hf": 0.79}}, "Si_O_Si_bridges": 44, "oxygens_on_one_Si": 8, "O_O_bonds": 0}, "structure_from_the_learned_potentials": {"cell_angstrom": [10.5, 10.5, 28.0], "elements": "Si Si Si O O O O O Si O O O O O O O O O Si O Si O O O Si O O O O O Si O Si O O Si Si O Si Si Si O O O Si O O O Si O O Si O Si Si O O O O O O O O Si O O O Si Si O Si Si Hf O O Hf Hf O Hf O O O O O O Hf O Hf O Hf Hf O O Hf Hf O O O O Hf O O Hf O O O O Hf Hf Hf O Hf O O O O O Hf O O O O O Hf O Hf Hf O Hf O O O Hf O Hf O O O O O Hf O O O Ga O O O Ga Li Li O Li O Ga O O Ga O Li", "tags": "1010001100100101101101001010101101011000111101100110110100011001010110001221222122211212222212121222111211211122111121211121212211112222212111211111111111111111", "positions_angstrom": [[5.829, 9.444, 10.662], [5.356, 6.507, 5.868], [5.516, 1.653, 9.185], [4.18, 5.397, 5.707], [1.628, 4.806, 5.635], [1.114, 8.47, 7.802], [5.958, 0.229, 9.727], [6.58, 5.938, 14.111], [8.049, 5.33, 6.08], [6.78, 2.412, 8.532], [0.389, 2.513, 12.293], [6.089, 2.103, 6.016], [2.906, 4.525, 7.931], [0.778, 2.047, 16.466], [0.042, 10.028, 6.003], [9.774, 5.697, 12.022], [5.669, 8.132, 9.685], [6.75, 5.894, 5.274], [2.932, 5.562, 9.189], [7.071, 9.6, 11.702], [1.043, 8.726, 6.21], [4.506, 9.431, 11.58], [2.514, 9.02, 5.65], [9.442, 9.755, 8.336], [0.492, 0.945, 9.518], [4.476, 9.098, 7.554], [2.715, 8.507, 13.085], [7.927, 3.803, 6.588], [2.269, 0.619, 12.483], [8.487, 1.21, 6.785], [8.56, 5.001, 11.222], [0.726, 9.838, 9.94], [0.017, 8.71, 8.96], [4.064, 4.998, 10.228], [3.513, 2.834, 5.994], [1.857, 1.99, 11.756], [9.382, 2.101, 11.734], [0.571, 7.324, 5.549], [4.574, 1.642, 6.367], [4.758, 7.742, 8.388], [5.969, 5.811, 12.644], [9.641, 1.495, 10.252], [4.957, 2.535, 10.417], [8.652, 1.021, 12.665], [0.358, 5.767, 5.988], [1.75, 1.739, 10.154], [0.25, 9.437, 13.161], [5.62, 6.753, 7.45], [9.351, 6.058, 8.514], [1.594, 5.665, 10.107], [8.866, 4.993, 9.622], [4.083, 9.208, 5.973], [4.871, 6.986, 12.452], [4.302, 3.753, 11.236], [9.804, 0.37, 7.207], [9.757, 7.381, 9.404], [4.896, 7.964, 5.249], [0.142, 5.61, 7.609], [4.504, 1.344, 7.972], [8.448, 3.436, 11.698], [5.25, 4.311, 12.454], [0.369, 1.413, 7.912], [4.37, 0.25, 5.549], [4.336, 8.471, 12.89], [9.456, 5.36, 5.253], [7.797, 9.509, 14.158], [3.315, 7.041, 8.554], [1.792, 9.823, 13.386], [7.319, 0.107, 13.005], [8.207, 6.273, 7.4], [3.06, 4.377, 6.308], [7.349, 2.369, 6.996], [6.509, 5.841, 16.072], [9.946, 5.12, 22.695], [6.449, 7.927, 22.75], [8.37, 0.307, 18.405], [1.199, 9.078, 22.319], [9.948, 10.37, 22.696], [8.196, 3.828, 22.324], [4.678, 2.374, 17.798], [1.198, 7.608, 20.929], [1.196, 5.084, 20.737], [2.946, 5.12, 22.691], [0.81, 5.174, 16.419], [8.456, 2.608, 17.587], [2.948, 1.244, 21.221], [10.005, 1.187, 19.177], [8.199, 9.077, 22.324], [6.444, 2.678, 22.751], [6.446, 1.241, 21.226], [1.197, 3.828, 22.319], [8.195, 2.357, 20.937], [6.392, 6.65, 19.169], [2.948, 6.494, 21.221], [9.44, 7.443, 17.14], [4.706, 10.334, 20.738], [4.84, 5.41, 17.335], [2.948, 7.93, 22.746], [4.703, 5.084, 20.739], [4.698, 3.828, 22.321], [10.464, 3.774, 18.592], [3.006, 6.406, 19.116], [1.235, 2.094, 18.408], [8.198, 7.607, 20.935], [9.953, 9.568, 16.051], [1.781, 5.604, 13.41], [8.196, 5.081, 20.741], [4.783, 7.41, 18.253], [6.287, 9.276, 15.86], [1.232, 5.432, 18.4], [4.7, 7.608, 20.933], [9.945, 1.242, 21.224], [6.009, 9.132, 18.169], [6.552, 3.804, 18.675], [9.963, 7.172, 15.022], [9.036, 8.906, 18.47], [8.197, 10.332, 20.741], [6.554, 2.321, 16.983], [6.447, 5.118, 22.698], [7.65, 7.764, 16.253], [1.001, 7.553, 17.696], [3.469, 9.018, 18.608], [1.196, 10.333, 20.737], [8.486, 4.385, 18.7], [9.95, 7.93, 22.747], [4.67, 0.288, 18.406], [4.701, 9.078, 22.322], [1.195, 2.357, 20.93], [1.556, 8.977, 18.924], [4.944, 0.286, 16.412], [6.54, 1.041, 19.075], [9.836, 6.22, 19.04], [6.449, 6.492, 21.225], [4.698, 2.359, 20.932], [9.947, 6.493, 21.223], [6.448, 10.368, 22.7], [2.949, 10.371, 22.69], [6.447, 3.74, 15.645], [2.945, 2.68, 22.745], [5.187, 7.534, 16.298], [4.525, 4.12, 18.757], [2.939, 1.178, 19.205], [9.948, 2.68, 22.748], [1.301, 10.47, 17.798], [9.531, 8.907, 14.395], [8.336, 5.502, 17.042], [6.176, 1.071, 13.569], [5.078, 9.103, 14.163], [0.795, 5.982, 14.824], [4.402, 0.439, 14.542], [7.428, 8.212, 19.163], [2.499, 3.793, 18.525], [10.054, 3.423, 16.516], [7.172, 5.78, 11.541], [1.043, 5.614, 11.797], [7.498, 0.428, 16.603], [2.149, 10.33, 14.883], [0.832, 0.26, 16.041], [2.934, 3.195, 11.942], [6.25, 2.956, 13.803]]}, "structure_after_r2SCAN": {"cell_angstrom": [10.5, 10.5, 28.0], "elements": "Si Si Si O O O O O Si O O O O O O O O O Si O Si O O O Si O O O O O Si O Si O O Si Si O Si Si Si O O O Si O O O Si O O Si O Si Si O O O O O O O O Si O O O Si Si O Si Si Hf O O Hf Hf O Hf O O O O O O Hf O Hf O Hf Hf O O Hf Hf O O O O Hf O O Hf O O O O Hf Hf Hf O Hf O O O O O Hf O O O O O Hf O Hf Hf O Hf O O O Hf O Hf O O O O O Hf O O O Ga O O O Ga Li Li O Li O Ga O O Ga O Li", "tags": "1010001100100101101101001010101101011000111101100110110100011001010110001221222122211212222212121222111211211122111121211121212211112222212111211111111111111111", "positions_angstrom": [[5.923, 9.401, 10.64], [5.356, 6.507, 5.868], [5.536, 1.612, 9.175], [4.18, 5.397, 5.707], [1.628, 4.806, 5.635], [1.114, 8.47, 7.802], [6.01, 0.195, 9.711], [6.666, 5.723, 14.063], [8.049, 5.33, 6.08], [6.78, 2.412, 8.532], [0.435, 2.405, 12.31], [6.089, 2.103, 6.016], [2.906, 4.525, 7.931], [0.975, 1.787, 16.366], [0.042, 10.028, 6.003], [9.842, 5.594, 12.022], [5.704, 8.106, 9.659], [6.75, 5.894, 5.274], [2.944, 5.554, 9.185], [7.196, 9.523, 11.64], [1.043, 8.726, 6.21], [4.637, 9.368, 11.602], [2.514, 9.02, 5.65], [9.442, 9.755, 8.336], [0.511, 0.93, 9.502], [4.476, 9.098, 7.554], [2.79, 8.338, 12.906], [7.927, 3.803, 6.588], [2.281, 0.468, 12.315], [8.487, 1.21, 6.785], [8.632, 4.909, 11.205], [0.753, 9.826, 9.926], [0.017, 8.71, 8.96], [4.048, 4.936, 10.23], [3.513, 2.834, 5.994], [1.889, 1.904, 11.72], [9.43, 2.011, 11.75], [0.571, 7.324, 5.549], [4.574, 1.642, 6.367], [4.758, 7.742, 8.388], [6.042, 5.662, 12.598], [9.656, 1.434, 10.257], [4.954, 2.459, 10.41], [8.729, 0.926, 12.7], [0.358, 5.767, 5.988], [1.759, 1.756, 10.109], [0.333, 9.247, 13.089], [5.62, 6.753, 7.45], [9.351, 6.058, 8.514], [1.598, 5.68, 10.077], [8.926, 4.948, 9.604], [4.083, 9.208, 5.973], [4.957, 6.834, 12.363], [4.303, 3.679, 11.219], [9.804, 0.37, 7.207], [9.747, 7.384, 9.399], [4.896, 7.964, 5.249], [0.142, 5.61, 7.609], [4.504, 1.344, 7.972], [8.505, 3.35, 11.698], [5.3, 4.185, 12.412], [0.369, 1.413, 7.912], [4.37, 0.25, 5.549], [4.421, 8.306, 12.82], [9.456, 5.36, 5.253], [7.938, 9.256, 14.083], [3.315, 7.041, 8.554], [1.879, 9.659, 13.222], [7.447, -0.07, 13.006], [8.207, 6.273, 7.4], [3.06, 4.377, 6.308], [7.349, 2.369, 6.996], [6.72, 5.526, 16.014], [10.192, 4.733, 22.61], [6.695, 7.54, 22.666], [8.599, -0.021, 18.292], [1.445, 8.691, 22.234], [10.194, 9.983, 22.611], [8.442, 3.44, 22.239], [4.897, 2.028, 17.707], [1.444, 7.221, 20.844], [1.442, 4.696, 20.652], [3.192, 4.733, 22.606], [0.989, 4.89, 16.351], [8.677, 2.228, 17.534], [3.194, 0.857, 21.136], [10.281, 0.778, 19.08], [8.445, 8.69, 22.239], [6.69, 2.29, 22.666], [6.692, 0.854, 21.141], [1.443, 3.441, 22.234], [8.441, 1.969, 20.852], [6.639, 6.277, 19.07], [3.194, 6.107, 21.136], [9.65, 7.083, 17.072], [4.952, 9.946, 20.653], [5.068, 5.061, 17.24], [3.194, 7.543, 22.661], [4.949, 4.697, 20.654], [4.944, 3.44, 22.236], [10.685, 3.427, 18.511], [3.283, 5.962, 19.033], [1.468, 1.767, 18.291], [8.444, 7.22, 20.85], [10.128, 9.356, 15.984], [1.945, 5.478, 13.323], [8.442, 4.694, 20.656], [5.001, 7.062, 18.201], [6.445, 8.948, 15.785], [1.463, 5.094, 18.333], [4.946, 7.221, 20.848], [10.191, 0.854, 21.139], [6.212, 8.773, 18.127], [6.772, 3.456, 18.579], [10.192, 6.939, 14.98], [9.263, 8.566, 18.377], [8.442, 9.944, 20.656], [6.771, 1.996, 16.898], [6.693, 4.731, 22.613], [7.862, 7.45, 16.173], [1.221, 7.226, 17.658], [3.657, 8.633, 18.6], [1.442, 9.946, 20.652], [8.707, 4.038, 18.62], [10.196, 7.542, 22.662], [4.883, -0.075, 18.353], [4.947, 8.691, 22.237], [1.441, 1.97, 20.845], [1.735, 8.731, 18.806], [5.067, -0.124, 16.377], [6.769, 0.69, 18.996], [10.055, 5.862, 18.967], [6.695, 6.104, 21.14], [4.944, 1.971, 20.847], [10.192, 6.106, 21.138], [6.694, 9.981, 22.615], [3.195, 9.983, 22.605], [6.7, 3.438, 15.574], [3.191, 2.293, 22.66], [5.382, 7.206, 16.246], [4.741, 3.78, 18.662], [3.154, 0.816, 19.131], [10.194, 2.292, 22.663], [1.637, 10.168, 17.589], [9.671, 8.658, 14.358], [8.573, 5.161, 16.957], [6.288, 0.825, 13.648], [5.156, 8.826, 14.138], [1.026, 5.751, 14.793], [4.473, 0.136, 14.573], [7.653, 7.87, 19.088], [2.719, 3.437, 18.386], [10.25, 3.142, 16.42], [7.236, 5.677, 11.497], [1.104, 5.577, 11.771], [7.65, 0.09, 16.527], [2.326, 10.158, 14.701], [1.023, 0.016, 15.895], [2.962, 3.101, 11.95], [6.352, 2.735, 13.765]]}, "run_times": ["melt and quench of 2 cells with the learned potential PET-MAD, 64 runs (160 atoms): 3,092 to 6,317 s each on 4 vCPUs (AMD EPYC, Intel Xeon).", "r²SCAN relaxation, 128 runs (160 atoms): 94 to 675 s each on 16 vCPUs (AMD EPYC, Intel Xeon).", "HSE06 single point, 4 runs (160 atoms): 408 to 799 s each on 16 vCPUs (AMD EPYC, Intel Xeon)."]}